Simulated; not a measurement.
{"formula": "Ba3CaZn4", "space_group": "P4/mmm", "property": "optical response and colour of a metal", "method": {"name": "r²SCAN", "program": "dft", "known_error": "In our tests on 21 metals, its reflectance near 633 nm missed the measured one by 4 percentage points in the median, but by 19 to 28 in copper, TiN and AuAl₂, and in an earlier test by 38 in VN."}, "notes": ["The spectrum is that of independent particles, without local fields or spin–orbit coupling. The free electrons' damping isn't calculated, but taken as 0.1 eV. The transitions between bands are smeared by 0.1 eV, and their lifetimes, which would smooth peaks and dips, are left out.", "A reflectance is a flat surface's at normal incidence, and the colour is that of its mirror reflection in daylight. They and ε are means over polarisations. The film is free-standing and has that mean ε, and the sunlight is AM1.5G. The sphere is far smaller than the wavelength, and a value for a range is a mean over photon energy. The dip is the lowest clear local minimum from 390 to 750 nm, and its place is only rough.", "The lowest plasmon is taken as the first energy at which ε₁ rises through zero with an ε₂ under 2, or under 5 if that zero is sharp. The strongest peak of energy loss can lie far higher. Over 8 eV ε₁ often grazes zero, so the plasmon can be many eV wide, and another zero could have counted. Its energy hasn't been tested against measurement."], "values": {"unscreened_plasma_energy_of_free_electrons_eV": 4.22, "least_unscreened_plasma_energy_over_polarisations_eV": 3.58, "polarisation_of_plasmon_and_onset": "across c", "lowest_plasmon_eV": 8.72, "interband_onset_eV": null, "reflectance_percent": {"450 nm": 62, "550 nm": 59, "633 nm": 55, "650 nm": 55}, "permittivity_at_633_nm": {"ε1": -4.8, "ε2": 11}, "dip_in_reflectance": {"wavelength_nm": 630, "reflectance_percent": 55}, "interband_ε2": {"0.5 eV": 66, "0.75 eV": 40, "1 eV": 25, "1.25 eV": 16, "1.5 eV": 11, "2 eV": 11, "3 eV": 4.0, "5 eV": 2.9}, "plasmonic_quality_−ε1/ε2_at_633_nm": 0.44, "colour_CIELAB": {"L*": 81, "a*": -2, "b*": -2, "C*": 3}, "sunlight_absorbed_by_an_opaque_piece_percent": 34, "daylight_through_a_10_nm_film_percent": 37, "width_of_hyperbolic_range_eV": 0.0, "absorption_of_a_small_sphere_in_water_um2_per_um3": {"400 to 700 nm": 37, "700 to 1350 nm": 7.0}, "mean_interband_ε2_from_800_to_2500_nm": 28}, "structure": {"cell": {"a": 3.985, "c": 15.78}, "sites": [["Ba", "1a", 0, 0, 0], ["Ba", "2g", 0, 0, 0.2628], ["Ca", "1b", 0, 0, 0.5], ["Zn", "2h", 0.5, 0.5, 0.1295], ["Zn", "2h", 0.5, 0.5, 0.4071]], "relaxed_in": "r²SCAN", "starting_structure": "a calculated one from the Alexandria database"}, "ground_state": {"method": "r²SCAN", "program": "dft", "energy_above_hull_meV_per_atom": 58, "magnetic_order": "none"}, "notes_on_the_results": {"notes": ["The free electrons' plasma energy is 4.22 eV (4.5 across c and 3.6 along c). The plasmon is given for light polarised across c, where the crystal conducts best. That polarisation's ε₁ first rises through zero at 3.73 eV, but with an ε₂ of 4.1 that is too damped to count as a plasmon. With such a loss a zero counts only if its width is under a fifth of its energy, and this one's width is 2.12 eV. The lowest zero that is sharp, or has little loss, is the plasmon at 8.72 eV.", "Up to 8 eV, the mean ε₂ of the transitions between bands has a local peak of 6.1 at 4.2 eV. For light polarised across c, the ε₂ of the transitions between bands is already over 1 at 0.3 eV, the lowest energy that is looked at, so no onset is given. A clear window, in which it stays under 1 just above the plasmon, is looked for only where the plasmon lies under 5 eV.", "At 633 nm, depending on the polarisation, it reflects 53% across c and 58% along c, a contrast of 5 points.", "Between 0.5 and 5 eV, a small sphere of it in water absorbs with its most prominent peak at 2.94 eV, where its cross-section for each volume is 74 μm² per μm³ and ε is −2.5 + 3.2i for the polarisation that absorbs most. By 5 eV that cross-section has risen further, to 164. The sphere's plasmon needs ε₁ near −3.5 and a small ε₂.", "From 3.74 eV to 4.01 eV, ε₁ is negative for one polarisation and positive for another. But to count as hyperbolic it has to be larger in size than ε₂ in both, and no such range is 0.05 eV wide. Within that stretch it comes nearest at 3.88 eV, where ε is 0.49 + 5.0i across c and −1.3 + 6.0i along c."]}, "run_times": {"this_property": ["r²SCAN single point with independent-particle optics (8 atoms, 256 k-points, 128-point k-mesh for the optics, 135 bands, k·p interpolation between the k-points): 96 s on 4 vCPUs (AMD EPYC)."]}}